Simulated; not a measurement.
{"formula": "NaZr2AsTe2", "space_group": "R-3m", "property": "Bader charges", "method": {"name": "r²SCAN+rVV10, with Bader's analysis of the density", "program": "our DFT code", "known_error": "In our tests on over 100 crystals, our DFT code's and VASP's mean charges of an element differed by 0.01 e in the median, and by about 0.3 e at most, in perchlorates, where our DFT code's match a calculation with all the electrons."}, "notes": ["A Bader charge is not an oxidation state: in a salt it's usually smaller, and in an alloy it also counts how the atoms share the space.", "Our own script averages the atoms' charges, and gives any maximum of the density on a bond between two like atoms of a non-metal or metalloid to those atoms.", "Electrons between the atoms, as in an electride, count as an atom's unless the density has a maximum there.", "The values leave out spin–orbit coupling."], "structure": {"cell": {"a": 4.007, "c": 32.237}, "sites": [["Na", "3a", 0, 0, 0], ["Zr", "6c", 0, 0, 0.1235], ["As", "3b", 0, 0, 0.5], ["Te", "6c", 0, 0, 0.2672]], "relaxed_in": "r²SCAN+rVV10", "starting_structure": "a calculated one from the Open Quantum Materials Database"}, "values": {"mean_charges_e": {"Na": 0.84, "Zr": 1.65, "As": -1.8, "Te": -1.17}, "mean_basin_volumes_Å3": {"Na": 9.7, "Zr": 15.1, "As": 26.7, "Te": 41.5}}, "ground_state": {"method": "r²SCAN+rVV10", "program": "our DFT code", "energy_above_hull_meV_per_atom": 0, "magnetic_order": "none"}, "run_times": {"this_property": ["Our DFT code, r²SCAN+rVV10 single point with Bader charges (6 atoms, 722 k-points): 21 s on 4 vCPUs (AMD EPYC)."]}}